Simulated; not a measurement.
{"film": "Ir", "face": "Ir(100)", "precursor": "Ir(cod)Cp", "co_reactants": ["O2"], "abbreviations": {"cod": "1,5-cyclooctadiene, C8H12", "CpH": "cyclopentadiene, C5H6", "Cp": "cyclopentadienyl, C5H5"}, "about": "A calculated cycle of thermal atomic layer deposition (ALD), in growth on one face of the film itself, so it says nothing of nucleation on another material. Its values are calculated, and use a measurement only where they say so. The precursor and the process may never have been tried, and volatility wasn't calculated. * marks an adsorbed species, (g) a gas and (s) a solid. Formulas show which atoms are joined, and no multiple bonds.", "caveat": "In rev-vdW-DF2's tests of this slab with Cl, CO and an adatom, a finer k-mesh than the energies' moved an energy of adsorption by up to 0.009 eV (0.5%), a wider cell (where the site was the same) by 0.02 eV (0.9%), and more held layers by 0.06 eV (3.3%), where the percentages are of those energies' mean size. This face is as it was cut. A real clean Ir(100) takes on a denser, nearly hexagonal top layer, which many adsorbates undo, and which wasn't calculated.", "series": ["Thermal ALD on Ir(100) with O2, in which the metal's precursor changes", "Thermal ALD on Ir(100) from Ir(cod)Cp, in which the co-reactant changes", "Thermal ALD from Ir(cod)Cp and O2, in which the film or its face changes"], "conditions": "Ir(cod)Cp at 10 Pa for 2 s, then O2 at 100 Pa for 10 s, each followed by 5 s in vacuum.", "method": {"slab": "The slab was cut from the crystal at rev-vdW-DF2's lattice (a = 3.859 Å), and is 7.7 Å thick, with its lowest 60% of atoms held. In rev-vdW-DF2 its surface energy is 22% above that of the lowest face that was tried, (111).", "dft": "Plane-wave PAW DFT in our DFT code. Each adsorbed fragment and each step was calculated alone on a slab about 11 to 14 Å wide. Learned potentials proposed poses and paths, and rev-vdW-DF2 gave the structures and the adsorbates' harmonic vibrations. r²SCAN+rVV10, optB88-vdW and RPBE are single points on those. optB88-vdW is close kin to rev-vdW-DF2, so their agreement shows little. RPBE has no dispersion, and can leave a molecule unbound on those structures, which acts as a false barrier to its landing, so its kinetics means little for bulky precursors.", "network": "The steps were listed by rule: the loss of each ligand, the scissions of small fragments, chosen transfers of H and of ligands, and the ways to volatile products. A step outside that list may be faster. A metal complex or silane that any of our cycles doses is taken only in the pose in which it lands, even where a step makes it on the face. Some have a form that is lower by 0.2 to about 2 eV, so such a step can be far too slow. A larger ligand breaks down only by the one or two routes that a rough search with the learned potential PET-MAD found easiest, and takes H in one order. That choice matters: for one Ru precursor, adding other cycles' carbon fragments cut the growth 7 to 600 times, and the precursor's own deposition thousands of times.", "rates": "Harmonic transition-state theory, on the adsorbates' own modes less a saddle's lowest, with those under 50 cm⁻¹ raised to that, and ideal gases with their full entropy. There's no tunnelling, and equivalent paths count once. Diffusion and a molecule's landing in its adsorbed state are assumed to have no barrier. An atom joins or leaves a solid, with no barrier, as a bare adatom. On a flat face a lone one usually lies well above the solid, so the last ligand may leave more easily at a real step or island. A metal atom can also do so with one of the face's O, as at a kink, and in a further run with one halogen. Either can give etching, which may or may not be real. Where DFT's layers of a compound film's own elements, or of Al or Zn, gather into islands, atoms also pass straight between those and the solids, which can speed etching as well as growth, though a step's values are a lone adatom's. Other atoms first have to leave theirs.", "simulation": "Our own mean-field rate equations, with 15 sites a nm² and nothing fitted to measurements, ran from the clean face for up to 100 cycles. Residues can go on building up for thousands, so even a growth that isn't marked as still changing may later fall, or stop. By-products never return, one with a metal, Si or B but no C or H leaves no faster than its vapour pressure in that functional allows (where it isn't also a reactant, and the calculated solids and 100 Pa of O2 can make it up; RPBE's is often many powers of ten above the others', and can give false etching), and the face keeps its structure. In a cycle, residues stay on top and block the face, and a solid that their chemical potentials favour is only noted. The precursor was also run by itself, on the steps that all its cycles on this face share, and once more with its metal's carbides, nitrides, oxides and phosphides free to grow and one atomic layer of the film within reach. Any carbon of its own can also become graphite, with no barrier, in a third such run, and in no other. In those three its own O, and its N except on a nitride, are crowded as its other fragments are. No other solid has a surface of its own, so the model can miss the growth of an oxide that ends a real window. The cycles ended sooner only where they repeated exactly, or were very slow to integrate. Any others are marked as still changing if their deposit varied by over 5% plus 0.005 atoms a nm² in the last 30, unless they swing. A swing's mean can depend on the time steps. Bare foreign adatoms that are under 1e-20 a site name no solid, unless the face also holds islands of them, or bare carbon chains.", "crowding": "A fragment's binding weakens as in DFT's layers of it, or of one with the same two or more atoms other than H, and steeply beyond the densest, which a small cell can make too sharp for a large ligand. Any other, and NH3, is raised by the layer's spreading pressure times its van der Waals footprint, and if it's volatile by at most its binding. Any attraction in DFT's layers is left out, unless single atoms gather into islands. A gas with a calculated vapour pressure counts as volatile above 1e-4 Pa, a sharp switch that can itself start or stop the growth. Only this cycle's own layers lend their curves, so another cycle on this face may crowd the same fragment differently. A molecule that may lie on top of the layer takes almost no room, so one that evaporates slowly can pile up past a layer. A metal complex's saddle is raised as its reactants are, and any other by the mean of its two sides. There are no hydrogen bonds between unlike species, so NH3 and H2O are hindered too much. In 5678 of our rev-vdW-DF2 calculations of a fragment or a saddle in a layer of another, made after this rule was chosen, the mean rise was 0.52 eV, and 0.80 eV by this rule, whose mean error was 0.50 eV (77% of the rises' mean size). 40% of those layers were of O, CO, Cl or F, and 75% on pure metals. A full layer can jam, since a step's products need their whole size in it, which can give a false lack of growth. Growth can be very sensitive to those sizes: making one residue 7% smaller cut one cycle's a hundredfold, and giving fragments that differ only in H their own sizes, in place of one, moved some onsets by over 200 K, in several functionals alike. The model also assumes that H crowds only H, that bare metal atoms crowd only each other, that a co-reactant's own O, N, halogen, Si, B, Al or Zn species crowd only each other (but for O beside a halide or oxide precursor), and that all the rest crowd each other. In DFT's layers those groups do crowd each other. The assumption stands in for a real layer's defects and for reactions on top of it, so the groups' amounts can add up to more than a real face holds. One further run has a single group. Where a layer was calculated in two cells, and its lone fragment binds more strongly in the wider one than in the narrower, that gain is left out, as is any smaller repulsion."}, "checks_against_measurements": ["This model missed our pass mark against published processes (70% of each outcome right, and temperatures within 50 K, better than guessing their median and 75% in order). So did an earlier version, whose cases guided its changes. It ran at its own doses, on flat faces, and is fitted to no case, but wasn't built blind to any. Growth counted, self-limited or not, at any temperature that the paper tried, unless one foreign solid stayed favoured. The figures are rev-vdW-DF2's. Its new cases are too few for a pass. Of 6 processes that grew the metal, it grew it in 3, but all of those are just old cases with one more dose. In 6 that grew an oxide or a nitride, it grew no metal, but nothing else either. For 7 precursors, its temperatures of decomposition were a mean 219 K from the published ones (42% of the absolute temperature; +162 K with its sign), or 120 K (23%; +40 K) if their carbon can become graphite, against 85 K for guessing their median. Many of the published ones are only upper bounds, and one is disputed. On the old cases, which are no test of the changes, it grew the metal in 19 of the 24 that did (RPBE in 4, and rev-vdW-DF2 in 2 if every adsorbate crowds every other), and wrongly in 3 of the 11 that didn't. It was off by 78 K (16%; +58 K) in 18 lowest reported temperatures of growth, against 47 K for guessing, and by 267 K (50%; +255 K) in 8 of decomposition, or 126 K (24%; +37 K) with graphite, against 86 K. Temperatures outside 50 to 650 °C count as those ends, and without graphite 9 of the 15 precursors didn't decompose below 650 °C. Most of the processes that grew the metal burn the ligands of Ru, Rh or Ir, and none confirms the model's growth from a chloride, or of a silicide or an aluminide.", "The model also missed our pass mark on published processes for Co, Cu, Ni, Pt, W and four nitrides, with no silicide or aluminide among them. They were listed beforehand, but the model was then changed after runs on closely related cycles, and a few weren't calculated. In rev-vdW-DF2 it grew the metal in 13 of 15 that did (7 if every adsorbate crowds every other, and 4 in RPBE), though two of those were only a Cu precursor's own decomposition. The count stayed at 13 until more of nitrogen's steps were added, which made it 14, but that came after these results had been seen, so the gain is no test. It grew the metal in just 2 of 12 more that had been set aside as poorer tests. It grew a conducting nitride in 2 of 10 that did, and only from 450 °C. Of 28 that gave an oxide, another nitride or nothing, it wrongly grew the conductor in 11 (4 with that crowding), and nothing in 14. With O₂ or O₃ as the only co-reactant, all 12 processes of Co, Cu, Ni and W really gave oxides, but it gave the metal in 7. It was off by a mean 122 K (23% of the absolute temperature; +89 K with its sign) in 11 lowest reported temperatures of growth, most of all on the nitrides, against 79 K for guessing their median. In 11 temperatures of decomposition, many only bounds and none on Cu or Ni, it was off by 264 K (51%; +264 K), or 135 K (26%; +84 K) with graphite, against 66 K. Those figures count as 650 °C the 2 that didn't grow below that, and the 7 that didn't decompose (1 with graphite).", "Against the tabulated enthalpies of 26 whole reactions of 12 precursors (halides, carbonyls and RuO₄), for each molecule of precursor, the mean absolute error was 1.57 eV (47% of the mean size) in rev-vdW-DF2, 1.59 (47%) in r²SCAN+rVV10, 1.94 (57%) in optB88-vdW and 1.76 (52%) in RPBE. Every one was too far uphill in every method, so the methods' spread doesn't show this error. VASP repeated three of them in all but RPBE, and was a further 0.05 to 0.36 eV uphill (2% to 13% of the error). In rev-vdW-DF2, 93 differences between them of over 0.3 eV (5.1 on average) were 15% off, and 95% had the right sign. So rev-vdW-DF2 missed our pass mark (0.5 eV and 15%). For 3 that burn two precursors' ligands, the mean absolute error was 5.53 eV (8.9% of the mean size) in rev-vdW-DF2, 4.46 (7.1%) in r²SCAN+rVV10, 5.67 (9.1%) in optB88-vdW and 4.88 (7.8%) in RPBE. So rev-vdW-DF2 missed our pass mark (the same).", "Against 15 barriers of small molecules on Ru, Rh, Ir and NiAl, derived from measurements (three are those of functionals that match molecular beams, one of them RPBE), the mean absolute error was 0.41 eV (46% of the mean size) in rev-vdW-DF2, 0.50 (55%) in r²SCAN+rVV10, 0.35 (39%) in optB88-vdW and 0.16 (18%) in RPBE. On average rev-vdW-DF2 put the 7 from the gas 0.56 eV (77%) too low, the 5 splittings on the surface 0.29 eV (31%) too low and the 3 recombinations 0.28 eV (22%) too high. In rev-vdW-DF2, 29 differences between them of over 0.2 eV (0.87 on average) were 58% off, and 86% had the right sign. So rev-vdW-DF2 missed our pass mark (0.2 eV and 25%, with differences under 50% off and 85% right in sign). RPBE met it. Trends between faces are barely tested. No measured case had a halogen, a precursor or a large ligand, or was on Mo or a silicide.", "Against 9 binding energies of H, O and small molecules on Ru, Rh and Ir, derived from measurements, the mean absolute error was 0.33 eV (29% of the mean size) in rev-vdW-DF2, 0.49 (43%) in r²SCAN+rVV10, 0.33 (29%) in optB88-vdW and 0.29 (25%) in RPBE. In rev-vdW-DF2, all of them were too strong. RPBE's error is mostly that of NH₃ and two alkanes, which it binds too weakly or not at all. In rev-vdW-DF2, 7 differences between them of over 0.2 eV (0.61 on average) were 25% off, and 100% had the right sign. So rev-vdW-DF2 missed our pass mark (0.2 eV and 25%, with differences under 50% off and 85% right in sign). Trends between faces are barely tested. No measured case had a halogen, a precursor or a large ligand, or was on Mo or a compound."], "this_network": {"fragments": 160, "steps": {"with a saddle": 262, "with no saddle on their lowest proposed path": 4, "with an estimated top": 8, "dropped, since a fragment of theirs falls apart by itself": 1, "left out for want of a value": 1}, "layers": 13, "left_out": ["C2H5* → CH3* + CH2*"]}, "how_steps_are_given": "Each functional's list is the reaction energy and the barrier (electronic, in eV), and log10 of the rate constant per second at 200, 300 and 400 °C. All are for the bare face, and count from reactants that lie apart, so crowding changes them. A rate is the constant times each reactant's coverage, and a landing's is for one site at its dose's pressure. The bonds and the prefactor are rev-vdW-DF2's, and the prefactor goes with the electronic barrier at 300 °C. The lists of fastest steps rank only scissions, chosen transfers and desorption, and not additions or most other reverse steps, which may be faster.", "cycle": {"simulation": "rev-vdW-DF2's at 300 °C", "outcome": "self-limited growth", "its last cycle's balance for each Ir atom, to two figures, without traces but with side reactions, which an endless supply of gas can make huge": "Ir(cod)Cp(g) + 17 O2(g) → Ir(s) + 13 CO2(g) + 0.06 CO(g) + 0.89 H2(g) + 7.7 H2O(g)", "route": "One closed route along that cycle's net flows, for one unit of Ir. Others run beside it, so its net reaction needn't be the balance.", "net": {"reaction": "Ir(cod)Cp(g) + 69/4 O2(g) → Ir(s) + 13 CO2(g) + 17/2 H2O(g)", "electronic energy, and free energy at 200, 300 and 400 °C with each gas at 1 bar, in eV": {"rev-vdW-DF2": [-72.23, -73.93, -74.37, -74.82], "r²SCAN+rVV10": [-71.53, -73.23, -73.67, -74.13], "optB88-vdW": [-72.27, -73.98, -74.42, -74.87], "RPBE": [-71.38, -73.09, -73.53, -73.98]}, "agreement": "The functionals agree on the sign at 300 °C, where they differ by up to 0.89 eV, or 1% of its mean size.", "by_other_methods": {"about": "Enthalpy at 298 K, partly from measurement. The gases and the solid's free atoms are in each method, in Gaussians, with rev-vdW-DF2's vibrations. The atoms condense by their elements' measured enthalpies of sublimation (CRC Handbook, 2000), and a compound forms from its elements in rev-vdW-DF2. It has no spin–orbit coupling, whose lowering of a heavy atom would put deposition further downhill. No rate or simulation uses it. Against the tabulated enthalpies of 12 reductions of gaseous halides and oxides by H₂, the mean absolute error was 0.46 eV (20% of the mean size) in ωB97M-V, 0.55 (23%) in ωB97M(2) and 0.35 (15%) in CCSD(T). So ωB97M-V missed our pass mark (0.5 eV and 15%). On the 26 reactions by which the slabs' methods were checked, the mean absolute error was 0.72 eV (21% of the mean size) in ωB97M-V, 0.85 (25%) in ωB97M(2) and 0.32 (9.4%) in CCSD(T). On the 3 that burn ligands, the mean absolute error was 1.68 eV (2.7% of the mean size) in ωB97M-V, 1.68 (2.7%) in ωB97M(2) and 0.32 (2.1%) in CCSD(T) (on the 1 that gave a value). No scored case had Rh or Ir.", "enthalpy_at_25_°C_eV": {"CCSD(T)": -76.01, "ωB97M-V": -74.83, "ωB97M(2)": -74.4}}}, "doses": [{"dose": "Ir(cod)Cp", "sum": "Ir(cod)Cp(g) + 15/2 O* → Ir(s) + CCHCHCCCHCHC* + CHCCCH* + CO2(g) + 11/2 H2O(g)", "steps": [{"step": "Ir(cod)Cp(g) → Ir(cod)(Cp)*", "rev-vdW-DF2": [-1.78, 0.0, 3.6, 3.6, 3.5], "r²SCAN+rVV10": [-2.21, 0.0, 3.6, 3.6, 3.5], "optB88-vdW": [-1.71, 0.0, 3.6, 3.6, 3.5], "RPBE": [-0.07, 0.0, -0.5, -0.5, -0.5]}, {"step": "Ir(cod)(Cp)* + O* → Ir(cod)* + cyclo[CH(O)CHCHCHCH]*", "note": "Its top isn't a converged saddle, but is held where a learned potential's was.", "rev-vdW-DF2": [-3.19, 0.15, 10.9, 11.1, 11.3], "r²SCAN+rVV10": [-3.45, 0.14, 11.0, 11.2, 11.3], "optB88-vdW": [-3.2, 0.14, 11.0, 11.2, 11.3], "RPBE": [-2.48, 0.11, 11.4, 11.5, 11.6], "log10_prefactor": 12.4}, {"step": "Ir(cod)* → Ir(cyclo[CCH2CH2CHCHCH2CH2CH])* + H*", "rev-vdW-DF2": [-0.24, 0.55, 8.3, 9.1, 9.6], "r²SCAN+rVV10": [-0.46, 0.46, 9.3, 9.9, 10.3], "optB88-vdW": [-0.04, 0.7, 6.7, 7.7, 8.4], "RPBE": [0.33, 0.92, 4.4, 5.8, 6.8], "bonds_at_the_saddle": "C–H 1.43 Å", "log10_prefactor": 13.9}, {"step": "Ir(cyclo[CCH2CH2CHCHCH2CH2CH])* → Ir* + cyclo[CCH2CH2CHCHCH2CH2CH]*", "note": "In DFT further bonds parted beyond its top.", "rev-vdW-DF2": [0.47, 2.0, 3.9, 5.3], "r²SCAN+rVV10": [0.46, 1.11, 2.6, 4.5, 5.7], "optB88-vdW": [0.44, 1.26, 1.0, 3.1, 4.6], "RPBE": [0.76, 1.67, -3.3, -0.5, 1.6], "bonds_at_the_saddle": "Ir–C 2.31 Å", "log10_prefactor": 14.2}, {"step": "cyclo[CCH2CH2CHCHCH2CH2CH]* → cyclo[CCCH2CH2CHCHCH2CH2]* + H*", "rev-vdW-DF2": [-0.8, 0.12, 12.7, 12.8, 12.8], "r²SCAN+rVV10": [-0.87, 0.08, 13.0, 13.0, 13.1], "optB88-vdW": [-0.7, 0.16, 12.2, 12.4, 12.5], "RPBE": [-0.66, 0.16, 12.2, 12.3, 12.5], "bonds_at_the_saddle": "C–H 1.45 Å", "log10_prefactor": 13.8}, {"step": "cyclo[CCCH2CH2CHCHCH2CH2]* → cyclo[CCCH2CH2CCHCH2CH2]* + H*", "rev-vdW-DF2": [-0.44, 0.19, 11.9, 12.1, 12.3], "r²SCAN+rVV10": [-0.63, 0.16, 12.3, 12.4, 12.5], "optB88-vdW": [-0.42, 0.26, 11.2, 11.6, 11.8], "RPBE": [-0.45, 0.26, 11.2, 11.5, 11.8], "bonds_at_the_saddle": "C–H 1.53 Å", "log10_prefactor": 13.8}, {"step": "cyclo[CCCH2CH2CCHCH2CH2]* → cyclo[CCCH2CH2CCCH2CH2]* + H*", "rev-vdW-DF2": [-0.57, 0.11, 12.9, 12.9, 12.9], "r²SCAN+rVV10": [-0.53, 0.2, 11.9, 12.1, 12.2], "optB88-vdW": [-0.5, 0.18, 12.1, 12.2, 12.4], "RPBE": [-0.44, 0.22, 11.7, 11.9, 12.1], "bonds_at_the_saddle": "C–H 1.46 Å", "log10_prefactor": 13.9}, {"step": "cyclo[CCCH2CH2CCCH2CH2]* → cyclo[CCCH2CH2CCCH2CH]* + H*", "rev-vdW-DF2": [-0.18, 0.83, 6.0, 7.3, 8.2], "r²SCAN+rVV10": [-0.3, 0.66, 7.8, 8.8, 9.4], "optB88-vdW": [-0.1, 0.91, 5.2, 6.6, 7.6], "RPBE": [-0.09, 0.88, 5.4, 6.8, 7.8], "bonds_at_the_saddle": "C–H 1.55 Å", "log10_prefactor": 14.6}, {"step": "cyclo[CCCH2CH2CCCH2CH]* → cyclo[CCCH2CH2CCCHCH]* + H*", "rev-vdW-DF2": [-0.14, 1.13, 3.8, 5.6, 6.9], "r²SCAN+rVV10": [-0.26, 1.06, 4.6, 6.3, 7.5], "optB88-vdW": [-0.09, 3.3, 5.2, 6.6], "RPBE": [-0.09, 1.17, 3.4, 5.3, 6.6], "bonds_at_the_saddle": "C–H 1.55 Å", "log10_prefactor": 15.6}, {"step": "cyclo[CCCH2CH2CCCHCH]* → cyclo[CCCH2CHCCCHCH]* + H*", "rev-vdW-DF2": [-0.08, 0.92, 4.6, 6.1, 7.1], "r²SCAN+rVV10": [-0.2, 0.89, 4.9, 6.3, 7.3], "optB88-vdW": [0.0, 1.01, 3.6, 5.3, 6.4], "RPBE": [0.04, 1.05, 3.3, 5.0, 6.2], "bonds_at_the_saddle": "C–H 1.35 Å", "log10_prefactor": 14.2}, {"step": "cyclo[CCCH2CHCCCHCH]* → CCH2CHCCCHCHC*", "rev-vdW-DF2": [-0.76, 1.25, 1.0, 3.2, 4.8], "r²SCAN+rVV10": [-0.9, 1.35, -0.1, 2.3, 4.0], "optB88-vdW": [-0.79, 1.19, 1.7, 3.8, 5.3], "RPBE": [-0.77, 1.22, 1.3, 3.5, 5.1], "bonds_at_the_saddle": "C–C 2.02 Å", "log10_prefactor": 14.2}, {"step": "CCH2CHCCCHCHC* → CCHCHCCCHCHC* + H*", "rev-vdW-DF2": [-0.18, 0.79, 6.2, 7.4, 8.3], "r²SCAN+rVV10": [-0.28, 0.78, 6.3, 7.5, 8.4], "optB88-vdW": [-0.1, 0.87, 5.3, 6.7, 7.7], "RPBE": [-0.06, 0.89, 5.1, 6.5, 7.5], "bonds_at_the_saddle": "C–H 1.47 Å", "log10_prefactor": 14.4}, {"step": "cyclo[CH(O)CHCHCHCH]* → cyclo[CCHCH(O)CHCH]* + H*", "rev-vdW-DF2": [0.3, 0.88, 5.6, 7.0, 7.9], "r²SCAN+rVV10": [0.24, 0.88, 5.6, 6.9, 7.9], "optB88-vdW": [0.4, 0.99, 4.4, 6.0, 7.1], "RPBE": [0.4, 0.97, 4.6, 6.2, 7.2], "bonds_at_the_saddle": "C–H 1.60 Å", "log10_prefactor": 14.7}, {"step": "cyclo[CCHCH(O)CHCH]* → cyclo[CCCHCH(O)CH]* + H*", "rev-vdW-DF2": [-0.09, 0.49, 9.1, 9.9, 10.4], "r²SCAN+rVV10": [-0.14, 0.48, 9.2, 9.9, 10.4], "optB88-vdW": [-0.04, 0.54, 8.6, 9.4, 10.0], "RPBE": [-0.04, 0.52, 8.7, 9.5, 10.1], "bonds_at_the_saddle": "C–H 1.57 Å", "log10_prefactor": 14.1}, {"step": "cyclo[CCCHCH(O)CH]* → CHCCCHCHO*", "rev-vdW-DF2": [-0.38, 1.05, 3.2, 5.1, 6.4], "r²SCAN+rVV10": [-0.46, 1.13, 2.4, 4.4, 5.8], "optB88-vdW": [-0.36, 1.01, 3.6, 5.4, 6.7], "RPBE": [-0.45, 0.94, 4.4, 6.1, 7.2], "bonds_at_the_saddle": "C–C 2.31 Å", "log10_prefactor": 14.3}, {"step": "CHCCCHCHO* → CHCCCHCO* + H*", "rev-vdW-DF2": [-0.3, 0.64, 7.8, 8.9, 9.6], "r²SCAN+rVV10": [-0.33, 0.7, 7.1, 8.3, 9.1], "optB88-vdW": [-0.27, 0.65, 7.7, 8.7, 9.5], "RPBE": [-0.4, 0.48, 9.5, 10.2, 10.8], "bonds_at_the_saddle": "C–H 1.34 Å", "log10_prefactor": 14.5}, {"step": "CHCCCHCO* → CHCCCH* + CO*", "rev-vdW-DF2": [-1.22, 0.36, 9.8, 10.4, 10.8], "r²SCAN+rVV10": [-1.37, 0.33, 10.0, 10.6, 11.0], "optB88-vdW": [-1.22, 0.39, 9.5, 10.1, 10.6], "RPBE": [-1.36, 0.3, 10.4, 10.9, 11.3], "bonds_at_the_saddle": "C–C 1.69 Å", "log10_prefactor": 13.5}, {"step": "Ir* → Ir(s)", "reaction_energy_eV": {"rev-vdW-DF2": -0.85, "r²SCAN+rVV10": -0.91, "optB88-vdW": -0.74, "RPBE": -0.7}}, {"step": "CO* + O* → CO2*", "rev-vdW-DF2": [0.86, 0.95, 2.3, 4.0, 5.2], "r²SCAN+rVV10": [0.84, 1.04, 1.4, 3.3, 4.6], "optB88-vdW": [0.95, 1.0, 1.4, 3.2, 4.5], "RPBE": [1.14, 1.14, -0.6, 1.6, 3.1], "bonds_at_the_saddle": "C–O 1.71 Å", "log10_prefactor": 12.4}, {"step": "CO2* → CO2(g)", "rev-vdW-DF2": [0.3, 0.3, 13.0, 13.1, 13.1], "r²SCAN+rVV10": [0.59, 0.59, 10.5, 11.6, 12.3], "optB88-vdW": [0.24, 0.24, 13.0, 13.1, 13.1], "RPBE": [-0.64, 0.0, 13.0, 13.1, 13.1], "log10_prefactor": 15.7}, {"step": "H* + O* → OH*", "times": "11", "rev-vdW-DF2": [-0.02, 0.82, 5.0, 6.5, 7.5], "r²SCAN+rVV10": [-0.02, 0.93, 3.8, 5.5, 6.7], "optB88-vdW": [-0.04, 0.86, 4.6, 6.1, 7.2], "RPBE": [-0.07, 0.84, 4.8, 6.2, 7.3], "bonds_at_the_saddle": "O–H 1.40 Å", "log10_prefactor": 13.6}, {"step": "2 OH* → H2O* + O*", "times": "11/2", "rev-vdW-DF2": [0.47, 0.47, 9.8, 10.8, 11.4], "r²SCAN+rVV10": [0.59, 0.59, 8.5, 9.7, 10.6], "optB88-vdW": [0.47, 0.47, 9.8, 10.8, 11.3], "RPBE": [0.35, 0.35, 10.9, 11.2, 11.5], "bonds_at_the_saddle": "O–H 1.22 Å, H–O 1.22 Å", "log10_prefactor": 14.9}, {"step": "H2O* → H2O(g)", "times": "11/2", "rev-vdW-DF2": [0.56, 0.56, 9.5, 10.3, 10.9], "r²SCAN+rVV10": [0.72, 0.72, 7.8, 9.0, 9.7], "optB88-vdW": [0.56, 0.56, 9.5, 10.3, 10.9], "RPBE": [0.14, 0.14, 13.0, 13.1, 13.1], "log10_prefactor": 15.3}]}, {"dose": "O2", "sum": "CCHCHCCCHCHC* + CHCCCH* + 69/4 O2(g) → 12 CO2(g) + 3 H2O(g) + 15/2 O*", "steps": [{"step": "CCHCHCCCHCHC* → CHCHCCCHCHC* + C*", "rev-vdW-DF2": [-0.45, 1.45, -1.2, 1.4, 3.2], "r²SCAN+rVV10": [-0.53, 1.59, -2.7, 0.2, 2.2], "optB88-vdW": [-0.36, 1.48, -1.5, 1.2, 3.0], "RPBE": [-0.43, 1.39, -0.5, 2.0, 3.7], "bonds_at_the_saddle": "C–C 2.02 Å", "log10_prefactor": 14.2}, {"step": "CHCHCCCHCHC* → CCHCHCC* + C2H2*", "rev-vdW-DF2": [-0.05, 1.35, -0.7, 1.7, 3.4], "r²SCAN+rVV10": [-0.14, 1.39, -1.1, 1.4, 3.2], "optB88-vdW": [-0.06, 1.36, -0.9, 1.6, 3.3], "RPBE": [-0.1, 1.36, -0.9, 1.6, 3.3], "bonds_at_the_saddle": "C–C 2.02 Å", "log10_prefactor": 13.6}, {"step": "CCHCHCC* → CCHCHC* + C*", "rev-vdW-DF2": [-0.43, 1.38, -0.4, 2.0, 3.8], "r²SCAN+rVV10": [-0.5, 1.5, -1.7, 1.0, 2.9], "optB88-vdW": [-0.3, 1.49, -1.6, 1.1, 3.0], "RPBE": [-0.45, 1.35, -0.1, 2.3, 4.0], "bonds_at_the_saddle": "C–C 1.87 Å", "log10_prefactor": 14.2}, {"step": "O2(g) → O2*", "times": "69/4", "rev-vdW-DF2": [-2.0, 0.0, 5.2, 5.1, 5.1], "r²SCAN+rVV10": [-1.94, 0.0, 5.2, 5.1, 5.1], "optB88-vdW": [-2.02, 0.0, 5.2, 5.1, 5.1], "RPBE": [-1.32, 0.0, 5.2, 5.1, 5.1]}, {"step": "O2* → 2 O*, with no saddle by assumption", "times": "69/4", "note": "Many starts of O2* fell apart as they relaxed on the learned potential PET-MAD, so the simulation lets it split and rejoin with no saddle, beside any path that has one. DFT didn't test that.", "reaction_energy_eV": {"rev-vdW-DF2": -2.23, "r²SCAN+rVV10": -2.42, "optB88-vdW": -2.26, "RPBE": -2.06}}, {"step": "CHCCCH* + O* → CHCCCHO*", "rev-vdW-DF2": [1.47, -2.9, -0.2, 1.8], "r²SCAN+rVV10": [0.36, 1.51, -3.4, -0.6, 1.4], "optB88-vdW": [0.39, 1.46, -2.8, -0.1, 1.8], "RPBE": [0.43, 1.5, -3.3, -0.5, 1.5], "bonds_at_the_saddle": "C–O 1.93 Å", "log10_prefactor": 12.7}, {"step": "CHCCCHO* → CHCCCO* + H*", "rev-vdW-DF2": [-0.18, 0.64, 8.5, 9.4, 10.1], "r²SCAN+rVV10": [-0.11, 0.79, 6.8, 8.1, 9.0], "optB88-vdW": [-0.14, 0.67, 8.1, 9.1, 9.8], "RPBE": [-0.4, 0.38, 11.2, 11.7, 12.1], "bonds_at_the_saddle": "C–H 1.42 Å", "log10_prefactor": 15.0}, {"step": "CHCCCO* → CHCC* + CO*", "rev-vdW-DF2": [-0.63, 0.49, 8.5, 9.4, 10.0], "r²SCAN+rVV10": [-0.78, 0.45, 8.9, 9.7, 10.3], "optB88-vdW": [-0.72, 0.43, 9.1, 9.9, 10.4], "RPBE": [-0.73, 0.45, 8.8, 9.6, 10.2], "bonds_at_the_saddle": "C–C 2.04 Å", "log10_prefactor": 13.6}, {"step": "CCHCHC* + O* → CCHCHCO*", "rev-vdW-DF2": [-0.09, 1.01, 1.8, 3.6, 4.9], "r²SCAN+rVV10": [0.03, 1.08, 1.0, 3.0, 4.4], "optB88-vdW": [-0.21, 0.92, 2.7, 4.4, 5.6], "RPBE": [-0.31, 1.05, 1.4, 3.3, 4.7], "bonds_at_the_saddle": "C–O 2.13 Å", "log10_prefactor": 12.5}, {"step": "CCHCHCO* → CHCHC* + CO*", "rev-vdW-DF2": [-0.69, 0.79, 5.3, 6.8, 7.8], "r²SCAN+rVV10": [-0.83, 0.75, 5.7, 7.1, 8.0], "optB88-vdW": [-0.7, 0.82, 5.0, 6.5, 7.5], "RPBE": [-0.8, 0.77, 5.5, 6.9, 7.9], "bonds_at_the_saddle": "C–C 1.65 Å", "log10_prefactor": 13.7}, {"step": "CHCHC* + O* → CHCHCO*", "rev-vdW-DF2": [-0.12, 0.76, 4.9, 6.2, 7.2], "r²SCAN+rVV10": [-0.05, 0.88, 3.6, 5.2, 6.3], "optB88-vdW": [-0.09, 0.78, 4.6, 6.0, 7.0], "RPBE": [-0.29, 0.82, 4.2, 5.7, 6.8], "bonds_at_the_saddle": "C–O 2.00 Å", "log10_prefactor": 12.9}, {"step": "CHCHCO* → C2H2* + CO*", "rev-vdW-DF2": [-1.49, 0.05, 12.3, 12.4, 12.5], "r²SCAN+rVV10": [-1.59, 0.04, 12.5, 12.6, 12.6], "optB88-vdW": [-1.53, 0.07, 12.2, 12.3, 12.3], "RPBE": [-1.63, 0.05, 12.3, 12.4, 12.5], "bonds_at_the_saddle": "C–C 1.70 Å", "log10_prefactor": 12.9}, {"step": "CHCC* + O* → CCCHO*", "rev-vdW-DF2": [-0.39, 0.49, 7.5, 8.3, 9.0], "r²SCAN+rVV10": [-0.4, 0.56, 6.7, 7.7, 8.4], "optB88-vdW": [-0.33, 0.5, 7.3, 8.2, 8.9], "RPBE": [-0.37, 0.53, 7.0, 8.0, 8.7], "bonds_at_the_saddle": "C–O 2.09 Å", "log10_prefactor": 12.6}, {"step": "CCCHO* → HCO* + C2*", "rev-vdW-DF2": [0.11, 0.86, 4.4, 5.9, 7.0], "r²SCAN+rVV10": [0.11, 0.95, 3.4, 5.1, 6.4], "optB88-vdW": [0.06, 0.8, 5.1, 6.5, 7.5], "RPBE": [0.12, 0.76, 5.4, 6.8, 7.8], "bonds_at_the_saddle": "C–C 2.14 Å", "log10_prefactor": 13.5}, {"step": "C2H2* + O* → CHCHO*", "times": "2", "rev-vdW-DF2": [0.42, 1.32, -1.3, 1.1, 2.9], "r²SCAN+rVV10": [0.38, 1.36, -1.8, 0.8, 2.6], "optB88-vdW": [1.33, -1.4, 1.1, 2.8], "RPBE": [0.44, 1.35, -1.7, 0.8, 2.6], "bonds_at_the_saddle": "C–O 1.91 Å", "log10_prefactor": 12.7}, {"step": "CHCHO* → HCO* + CH*", "times": "2", "rev-vdW-DF2": [-0.62, 1.0, 3.1, 4.8, 6.1], "r²SCAN+rVV10": [-0.67, 1.11, 1.9, 3.9, 5.3], "optB88-vdW": [-0.52, 1.01, 3.0, 4.8, 6.1], "RPBE": [-0.6, 0.88, 4.4, 5.9, 7.0], "bonds_at_the_saddle": "C–C 1.88 Å", "log10_prefactor": 13.7}, {"step": "HCO* → CO* + H*", "times": "5", "rev-vdW-DF2": [-0.87, 0.71, 7.1, 8.4, 9.3], "r²SCAN+rVV10": [-0.95, 0.84, 5.7, 7.2, 8.3], "optB88-vdW": [-0.91, 0.65, 7.7, 8.9, 9.7], "RPBE": [-1.19, 10.3, 11.0, 11.5], "bonds_at_the_saddle": "C–H 1.17 Å", "log10_prefactor": 14.6}, {"step": "C2* + O* → CCO*", "rev-vdW-DF2": [-0.97, 1.53, -3.1, -0.3, 1.7], "r²SCAN+rVV10": [-0.92, 1.62, -4.1, -1.1, 1.0], "optB88-vdW": [-0.93, 1.59, -3.7, -0.8, 1.3], "RPBE": [-1.27, 1.52, -3.0, -0.2, 1.8], "bonds_at_the_saddle": "C–O 1.86 Å", "log10_prefactor": 13.2}, {"step": "CCO* → CO* + C*", "rev-vdW-DF2": [-0.96, 0.61, 6.7, 7.8, 8.5], "r²SCAN+rVV10": [-1.12, 0.61, 6.7, 7.8, 8.5], "optB88-vdW": [-0.95, 0.65, 6.3, 7.4, 8.2], "RPBE": [-1.0, 0.6, 6.8, 7.8, 8.5], "bonds_at_the_saddle": "C–C 1.79 Å", "log10_prefactor": 13.1}, {"step": "CH* + O* → HCO*", "times": "2", "rev-vdW-DF2": [0.26, 0.91, 2.9, 4.6, 5.8], "r²SCAN+rVV10": [0.32, 1.0, 1.9, 3.8, 5.1], "optB88-vdW": [0.23, 0.84, 3.7, 5.2, 6.3], "RPBE": [0.28, 0.93, 2.7, 4.4, 5.7], "bonds_at_the_saddle": "C–O 1.99 Å", "log10_prefactor": 12.6}, {"step": "C* + O* → CO*", "times": "3", "rev-vdW-DF2": [-0.7, 1.42, -2.4, 0.2, 2.1], "r²SCAN+rVV10": [-0.64, 1.54, -3.7, -0.9, 1.2], "optB88-vdW": [-0.81, 1.34, -1.6, 0.9, 2.7], "RPBE": [-1.04, 1.44, -2.6, 0.1, 2.0], "bonds_at_the_saddle": "C–O 2.00 Å", "log10_prefactor": 12.7}, {"step": "CO* + O* → CO2*", "times": "12", "values": "as above"}, {"step": "CO2* → CO2(g)", "times": "12", "values": "as above"}, {"step": "H* + O* → OH*", "times": "6", "values": "as above"}, {"step": "2 OH* → H2O* + O*", "times": "3", "values": "as above"}, {"step": "H2O* → H2O(g)", "times": "3", "values": "as above"}]}]}, "competing_reactions": {"fastest_steps_of_each_reactant_and_ligand": {"Ir(cod)(Cp)*": [{"step": "Ir(cod)(Cp)* + O* → Ir(cod)* + cyclo[CH(O)CHCHCHCH]*", "values": "as above"}, {"step": "Ir(cod)(Cp)* → Ir(cod)* + (Cp)*", "note": "Its top is the highest of several saddles.", "rev-vdW-DF2": [-3.95, 0.22, 10.1, 10.4, 10.7], "r²SCAN+rVV10": [-4.2, 0.21, 10.1, 10.5, 10.7], "optB88-vdW": [-3.96, 0.22, 10.1, 10.5, 10.7], "RPBE": [-3.29, 0.19, 10.4, 10.7, 10.9], "bonds_at_the_saddle": "Ir–C 2.33 Å", "log10_prefactor": 12.4}, {"step": "Ir(cod)(Cp)* + O* → Ir(cyclo[CCHCHCHCH])(cod)* + OH*", "rev-vdW-DF2": [-3.7, 9.4, 9.9, 10.3], "r²SCAN+rVV10": [-4.03, 0.42, 9.3, 9.9, 10.2], "optB88-vdW": [-3.63, 0.48, 8.7, 9.4, 9.8], "RPBE": [-2.74, 0.64, 6.9, 7.9, 8.6], "bonds_at_the_saddle": "C–H 1.42 Å, H–O 1.18 Å", "log10_prefactor": 13.6}, {"step": "Ir(cod)(Cp)* → Ir(cod)Cp(g)", "rev-vdW-DF2": [1.78, 1.78, -1.1, 2.1, 4.4], "r²SCAN+rVV10": [2.21, 2.21, -5.7, -1.6, 1.1], "optB88-vdW": [1.71, 1.71, -0.5, 2.7, 4.8], "RPBE": [0.07, 0.07, 13.0, 13.1, 13.1], "log10_prefactor": 17.7}], "O2*": [{"step": "O2* → 2 O*", "rev-vdW-DF2": [-2.23, 0.08, 12.4, 12.5, 12.6], "r²SCAN+rVV10": [-2.42, 0.14, 11.7, 11.9, 12.1], "optB88-vdW": [-2.26, 0.06, 12.6, 12.7, 12.8], "RPBE": [-2.06, 0.08, 12.3, 12.5, 12.6], "bonds_at_the_saddle": "O–O 1.61 Å", "log10_prefactor": 13.2}, {"step": "O2* → O2(g)", "rev-vdW-DF2": [2.0, 2.0, -4.0, -0.4, 2.1], "r²SCAN+rVV10": [1.94, 1.94, -3.5, 0.0, 2.5], "optB88-vdW": [2.02, 2.02, -4.3, -0.6, 1.9], "RPBE": [1.32, 1.32, 3.2, 5.5, 7.1], "log10_prefactor": 17.1}], "cod*": [{"step": "cod* → cyclo[CH2CH2CHCHCH2CHCHCH]* + H*", "rev-vdW-DF2": [-0.71, 0.35, 9.4, 10.0, 10.4], "r²SCAN+rVV10": [-0.87, 0.33, 9.7, 10.2, 10.6], "optB88-vdW": [-0.64, 0.4, 8.9, 9.6, 10.0], "RPBE": [-0.58, 0.43, 8.6, 9.3, 9.8], "bonds_at_the_saddle": "C–H 1.18 Å", "log10_prefactor": 13.1}, {"step": "cod* → cyclo[CCH2CH2CHCHCH2CH2CH]* + H*", "rev-vdW-DF2": [-0.25, 0.53, 9.2, 9.9, 10.5], "r²SCAN+rVV10": [-0.43, 0.51, 9.4, 10.1, 10.6], "optB88-vdW": [-0.1, 0.6, 8.5, 9.3, 9.9], "RPBE": [-0.06, 0.6, 8.5, 9.4, 10.0], "bonds_at_the_saddle": "C–H 1.51 Å", "log10_prefactor": 14.6}, {"step": "cod* + O* → cyclo[CCH2CH2CHCHCH2CH2CH]* + OH*", "rev-vdW-DF2": [-0.27, 0.75, 6.1, 7.2, 8.1], "r²SCAN+rVV10": [-0.45, 0.76, 5.9, 7.1, 8.0], "optB88-vdW": [-0.14, 0.81, 5.4, 6.7, 7.6], "RPBE": [-0.13, 0.86, 4.9, 6.3, 7.2], "bonds_at_the_saddle": "C–H 1.37 Å, H–O 1.25 Å", "log10_prefactor": 13.8}, {"step": "cod* → cod(g)", "rev-vdW-DF2": [2.84, 2.84, -11.4, -6.1, -2.4], "r²SCAN+rVV10": [3.3, 3.3, -16.3, -10.1, -5.8], "optB88-vdW": [2.72, 2.72, -10.1, -5.0, -1.5], "RPBE": [0.82, 0.82, 10.1, 11.7, 12.7], "log10_prefactor": 18.9}], "(Cp)*": [{"step": "(Cp)* → CHCHCHCHCH*", "rev-vdW-DF2": [0.34, 0.94, 3.0, 4.7, 5.9], "r²SCAN+rVV10": [0.29, 0.91, 3.4, 5.0, 6.2], "optB88-vdW": [0.36, 0.99, 2.5, 4.3, 5.6], "RPBE": [0.38, 0.98, 2.6, 4.4, 5.6], "bonds_at_the_saddle": "C–C 1.98 Å", "log10_prefactor": 13.0}, {"step": "(Cp)* + O* → cyclo[CCHCHCHCH]* + OH*", "rev-vdW-DF2": [0.54, 1.08, 1.6, 3.5, 4.8], "r²SCAN+rVV10": [0.5, 1.09, 1.6, 3.5, 4.8], "optB88-vdW": [0.56, 1.14, 1.0, 3.0, 4.4], "RPBE": [0.55, 1.15, 0.9, 2.9, 4.3], "bonds_at_the_saddle": "C–H 1.71 Å, H–O 1.05 Å", "log10_prefactor": 13.0}, {"step": "(Cp)* → cyclo[CCHCHCHCH]* + H*", "rev-vdW-DF2": [0.57, 1.29, 1.0, 3.2, 4.8], "r²SCAN+rVV10": [0.51, 1.31, 0.8, 3.0, 4.6], "optB88-vdW": [0.6, 1.32, 0.7, 2.9, 4.5], "RPBE": [0.62, 1.33, 0.7, 2.9, 4.5], "bonds_at_the_saddle": "C–H 1.62 Å", "log10_prefactor": 14.6}]}, "the_precursor_alone": {"about": "One dose and purge of the precursor on the clean face at 400 °C, in rev-vdW-DF2's simulation.", "gases_given_off_less_taken_up_per_nm2": {"H2(g)": 8.1, "Ir(cod)Cp(g)": -1.5}, "left_on_each_nm2": {"C*": 1.6, "CCHCHCCCHCHC*": 1.4, "CCHCHC*": 0.97, "CHCCHC*": 0.28, "CCHCHCC*": 0.13}, "one_of_its_routes": "Ir(cod)Cp(g) → Ir(s) + CCHCHCCCHCHC* + CHCCHC* + 11/2 H2(g) + C*", "steps": [{"step": "Ir(cod)Cp(g) → Ir(cod)(Cp)*", "values": "as above"}, {"step": "Ir(cod)(Cp)* → Ir(cod)* + (Cp)*", "values": "as above"}, {"step": "Ir(cod)* → Ir(cyclo[CCH2CH2CHCHCH2CH2CH])* + H*", "values": "as above"}, {"step": "Ir(cyclo[CCH2CH2CHCHCH2CH2CH])* → Ir* + cyclo[CCH2CH2CHCHCH2CH2CH]*", "values": "as above"}, {"step": "cyclo[CCH2CH2CHCHCH2CH2CH]* → cyclo[CCCH2CH2CHCHCH2CH2]* + H*", "values": "as above"}, {"step": "cyclo[CCCH2CH2CHCHCH2CH2]* → cyclo[CCCH2CH2CCHCH2CH2]* + H*", "values": "as above"}, {"step": "cyclo[CCCH2CH2CCHCH2CH2]* → cyclo[CCCH2CH2CCCH2CH2]* + H*", "values": "as above"}, {"step": "cyclo[CCCH2CH2CCCH2CH2]* → cyclo[CCCH2CH2CCCH2CH]* + H*", "values": "as above"}, {"step": "cyclo[CCCH2CH2CCCH2CH]* → cyclo[CCCH2CH2CCCHCH]* + H*", "values": "as above"}, {"step": "cyclo[CCCH2CH2CCCHCH]* → cyclo[CCCH2CHCCCHCH]* + H*", "values": "as above"}, {"step": "cyclo[CCCH2CHCCCHCH]* → CCH2CHCCCHCHC*", "values": "as above"}, {"step": "CCH2CHCCCHCHC* → CCHCHCCCHCHC* + H*", "values": "as above"}, {"step": "(Cp)* → CHCHCHCHCH*", "values": "as above"}, {"step": "CHCHCHCHCH* → CHCHCCHCH* + H*", "note": "Its lowest proposed path had no saddle. Any further barrier is the height of a pose on that path over the lowest one.", "rev-vdW-DF2": [-0.85, 0.0, 13.0, 13.1, 13.1], "r²SCAN+rVV10": [-1.06, 0.0, 13.0, 13.1, 13.1], "optB88-vdW": [-0.8, 0.0, 13.0, 13.1, 13.1], "RPBE": [-0.77, 0.0, 13.0, 13.1, 13.1], "log10_prefactor": 13.1}, {"step": "CHCHCCHCH* → CHCHCCHC* + H*", "rev-vdW-DF2": [0.44, 1.2, 1.8, 3.9, 5.3], "r²SCAN+rVV10": [0.37, 1.21, 1.7, 3.8, 5.2], "optB88-vdW": [0.48, 1.25, 1.3, 3.4, 4.9], "RPBE": [0.5, 1.24, 1.3, 3.4, 4.9], "bonds_at_the_saddle": "C–H 1.46 Å", "log10_prefactor": 14.4}, {"step": "CHCHCCHC* → CHCCHC* + CH*", "rev-vdW-DF2": [-0.4, 1.25, 0.4, 2.7, 4.2], "r²SCAN+rVV10": [-0.44, 1.28, 0.2, 2.5, 4.1], "optB88-vdW": [-0.26, 1.3, -0.1, 2.2, 3.9], "RPBE": [-0.42, 1.24, 0.6, 2.8, 4.4], "bonds_at_the_saddle": "C–C 2.03 Å", "log10_prefactor": 13.7}, {"step": "CH* → C* + H*", "rev-vdW-DF2": [0.09, 1.03, 3.5, 5.2, 6.5], "r²SCAN+rVV10": [0.01, 1.06, 3.3, 5.0, 6.3], "optB88-vdW": [0.13, 1.09, 2.9, 4.8, 6.1], "RPBE": [0.14, 1.08, 3.0, 4.8, 6.1], "bonds_at_the_saddle": "C–H 1.46 Å", "log10_prefactor": 14.3}, {"step": "2 H* → H2*, with no saddle by assumption", "times": "11/2", "note": "Many starts of H2* fell apart as they relaxed on the learned potential PET-MAD, so the simulation lets it split and rejoin with no saddle, beside any path that has one. DFT didn't test that.", "reaction_energy_eV": {"rev-vdW-DF2": 1.24, "r²SCAN+rVV10": 1.51, "optB88-vdW": 1.13, "RPBE": 1.04}}, {"step": "H2* → H2(g)", "times": "11/2", "rev-vdW-DF2": [0.05, 0.05, 11.7, 11.6, 11.6], "r²SCAN+rVV10": [0.07, 0.07, 11.5, 11.5, 11.4], "optB88-vdW": [0.06, 0.06, 11.5, 11.5, 11.5], "RPBE": [-0.03, 0.0, 12.6, 12.3, 12.2], "log10_prefactor": 12.1}, {"step": "Ir* → Ir(s)", "values": "as above"}]}, "by_thermodynamics": {"about": "Each reactant's most favourable overall reaction by itself or with the film, whatever its rate, among the calculated solids and this network's gases, by rev-vdW-DF2's free energy at 300 °C.", "Ir(cod)Cp": {"reaction": "Ir(cod)Cp(g) → Ir(s) + 35/4 C(s) + 17/4 CH4(g)", "electronic energy, and free energy at 200, 300 and 400 °C with each gas at 1 bar, in eV": {"rev-vdW-DF2": [-5.72, -8.02, -8.45, -8.87], "r²SCAN+rVV10": [-5.9, -8.21, -8.64, -9.05], "optB88-vdW": [-5.9, -8.2, -8.63, -9.05], "RPBE": [-4.98, -7.28, -7.71, -8.12]}, "agreement": "The functionals agree on the sign at 300 °C, where they differ by up to 0.93 eV, or 11% of its mean size."}, "O2": {"reaction": "Ir(s) + O2(g) → IrO2(s)", "electronic energy, and free energy at 200, 300 and 400 °C with each gas at 1 bar, in eV": {"rev-vdW-DF2": [-2.81, -1.81, -1.61, -1.41], "r²SCAN+rVV10": [-2.98, -1.98, -1.78, -1.58], "optB88-vdW": [-3.06, -2.06, -1.87, -1.67], "RPBE": [-1.8, -0.8, -0.61]}}}, "decomposition_in_the_gas": {"method": "Single points in Gaussian bases in our DFT code, on PBE0-D3(BJ) structures, for the single steps that a search with the learned potential OrbMol-v2 found likeliest. Saddles have transition-state theory's rates, and bonds that break without one a ceiling, from rejoining at every collision. The rates are for 10 Pa of the vapour in 100 Pa of N2, and are forward ones alone, so less is lost where the products rejoin. Surfaces, chains and routes of several steps aren't counted, and can be far faster. Against 5 measured rates of silanes' and aluminium alkyls' eliminations at high pressure, the rates were off by a mean factor of 18.1 in ωB97M-V, 19.8 in PBE0-D3(BJ) and 86.0 in r²SCAN-D4. As free-energy barriers, in ωB97M-V, 8 differences between them of over 0.2 eV (0.68 on average) were 29% off, and 100% had the right sign. So ωB97M-V missed our pass mark (tenfold, with differences under 50% off and 85% right in sign). No transition metal's rate was checked, nor the slowing at low pressure. These rates aren't in the simulation.", "Ir(cod)Cp": {"fastest_at_400_°C": "Ir(cod)Cp → Ir(cyclo[CH2CH2CHCHCH2CHCHCH])Cp + H", "doubts": ["A cyclic diene can pass its hydrogens to the metal and on to another ligand, or lose them as H2, in several steps, which the total lacks."], "log10 of a ceiling on the calculated channels' forward rate per second at 200, 300 and 400 °C": {"ωB97M-V": [-25.0, -17.6, -12.3], "PBE0-D3(BJ)": [-23.2, -16.1, -11.0], "r²SCAN-D4": [-22.3, -15.3, -10.4], "ωB97M(2)": [-25.1, -17.7, -12.4]}}, "O2": {"fastest_at_400_°C": "O2 → 2 O", "log10 of a ceiling on the calculated channels' forward rate per second at 200, 300 and 400 °C": {"ωB97M-V": [-48.3, -38.7, -32.0], "PBE0-D3(BJ)": [-49.1, -39.4, -32.5], "r²SCAN-D4": [-51.4, -41.2, -34.1], "ωB97M(2)": [-47.9, -38.4, -31.7], "CCSD(T)": [-45.8, -36.6, -30.2]}}}}, "simulated_growth": {"about": "Simulated every 25 °C. Growth is the metal's atoms a nm² in the last cycle, and counts from 0.15. It's unlimited, as in chemical vapour deposition, if it's over 30 or if a dose of the precursor by itself still deposits over a quarter as much after 200 to 1,900 s of it, on the shared steps, which lack any traps or routes that this cycle's add. That deposit may then still be changing, by tenfold or more. What one reactant deposits otherwise is named at about that share, and etching is a net loss of the metal. Such rates assume an endless supply of gas. Self-limited growth needn't be saturated, since the cycle may clear the residues that stop a reactant by itself. A window is where growth is self-limited, the metal's share of the deposit is within 9 at.% of the film's, the precursor doesn't go on depositing with its residues, and no foreign solid is named. One is named only if it's favoured at the end of every dose (in unlimited growth, of the precursor's), among the elements and the incomplete set of compounds, nearly all binary, that were calculated. The face also has to hold over one atom a nm² of each of its foreign elements, even if only in whole ligands, so a solid may be favoured within a window too. Of several, the one that gains most for each of its atoms is named, though another may be more stable. Where the cycles swing, and no solid passes that test in all of them, one that passes it in over half of them is named. All four functionals put every checked deposition from a halide, a carbonyl or RuO4 too far uphill, by about half of its enthalpy's mean size, so a lack of growth, or etching, may be false even where they agree.", "doubt": "The precursor's carbon has no sink in the model's main runs, so any that stays shuts the face, and limits the growth by assumption. A lack of deposition by the precursor alone, or a window's upper end, is therefore no sign that it's stable. In the other limit, if its carbon can also become graphite with no barrier, which may be too easy, the precursor alone first goes on depositing at 300 °C in rev-vdW-DF2. Only bare C atoms and chains become graphite, so any other fragments can jam the face, and delay that by over 100 K. IrO2 or IrO3 leaves as fast as its vapour pressure in the model allows at 325 to 650 °C in rev-vdW-DF2; 500 to 650 °C in r²SCAN+rVV10; 350 to 650 °C in optB88-vdW. That rate is an upper bound, and the pressure can be several powers of ten off, so any etching, onset or end of growth there is unsure. At 250 °C in r²SCAN+rVV10 the cycles don't settle, but swing, and their mean is given. Such swings need the model's uniform layer, and may not be real. Up to 400 °C the film is etched as IrO3 in only some functionals (400 °C in rev-vdW-DF2; 400 °C in optB88-vdW; 50 to 400 °C in RPBE), so that may be their error. At 50 °C that gas's vapour pressure is about 1e-21 Pa in rev-vdW-DF2, 1e-30 Pa in r²SCAN+rVV10, 1e-22 Pa in optB88-vdW and 1e2 Pa in RPBE. Whether rev-vdW-DF2 has a window rests on which adsorbates are assumed to crowd each other.", "rev-vdW-DF2": {"outcomes": {"50 to 200 °C": "no growth of Ir, with solid IrO2 favoured", "225 to 350 °C": "self-limited growth", "375 °C": "no growth of Ir", "400 to 650 °C": "etching"}, "°C": [100, 150, 200, 250, 300, 350, 400], "Ir in a cycle": [0, 0, 0, 1.9, 1.9, 1.5, -5.0], "Ir from the precursor alone, with no sink for its carbon": [0, 0, 0, 0, 0, 0, 0], "Ir from the precursor alone, if its residues can form solids, and its carbon graphite, with no barrier": [0, 0, 0, 0, 1.8, 3.3, 51], "where_the_layer_swings_from_cycle_to_cycle_so_that_the_last_ones'_mean_is_given": "225 °C", "C left in broken ligands by its first dose": [19, 22, 22, 22, 22, 21, 19], "at_200_°C_where_the_cycles_give_no_growth": {"left_on_each_nm2": {"O*": 13, "CHCHCCCHCHC*": 1.7, "CCHCHCCCHCHC*": 1.1}, "most_limiting_step": "None was confirmed. Making CCHCHCC* → CCHCHC* + C* ten times faster both ways raises the growth a few cycles later from 2.9e-05 to 6.5e-05, the most of 4 tried that pile up no residue, but that gain fades. Over the last 20 of 200 more cycles the mean growth is 3e-05 with that haste, and 2.9e-05 without. No other step was followed so long."}}, "r²SCAN+rVV10": {"outcomes": {"50 to 225 °C": "no growth of Ir, with solid IrO2 favoured", "250 to 550 °C": "self-limited growth", "575 to 650 °C": "etching"}, "°C": [100, 150, 200, 250, 300, 350, 400], "Ir in a cycle": [0, 0, 0, 0.57, 1.9, 1.9, 1.9], "Ir from the precursor alone, with no sink for its carbon": [0, 0, 0, 0, 0, 0, 0], "Ir from the precursor alone, if its residues can form solids, and its carbon graphite, with no barrier": [0, 0, 0, 0, 0.67, 0.011, 3.9], "where_the_layer_swings_from_cycle_to_cycle_so_that_the_last_ones'_mean_is_given": "250 °C", "C left in broken ligands by its first dose": [21, 22, 22, 22, 22, 22, 21], "at_225_°C_where_the_cycles_give_no_growth": {"left_on_each_nm2": {"O*": 13, "CCHCHCCCHCHC*": 1.6, "CHCHCCCHCHC*": 1.3, "CHCCHC*": 0.081}, "most_limiting_step": "CCHCHCC* → CCHCHC* + C*, in the dose and purge of O2. Its barrier on the bare face is 1.50 eV. Made ten times faster both ways, it raises the growth a few cycles later from 4.4e-05 to 9.9e-05, the most of 4 tried that pile up no residue. Over the last 20 of 200 more cycles the mean growth is 0.0001 with that haste, and 4.6e-05 without."}}, "optB88-vdW": {"outcomes": {"50 to 225 °C": "no growth of Ir, with solid IrO2 favoured", "250 to 375 °C": "self-limited growth", "400 to 650 °C": "etching"}, "°C": [100, 150, 200, 250, 300, 350, 400], "Ir in a cycle": [0.037, 0, 0, 2.0, 2.0, 1.9, -0.15], "Ir from the precursor alone, with no sink for its carbon": [0, 0, 0, 0, 0, 0, 0], "Ir from the precursor alone, if its residues can form solids, and its carbon graphite, with no barrier": [0, 0, 0.006, 0, 0.0053, 2.8, 24], "still_changing_in_the_last_cycle": "100 °C", "earlier_cycles_that_did_grow_where_the_last_doesn't,_if_ten_or_more": {"100 °C": 11, "125 °C": 21}, "where_the_layer_swings_from_cycle_to_cycle_so_that_the_last_ones'_mean_is_given": "250 °C", "C left in broken ligands by its first dose": [14, 22, 22, 22, 22, 21, 20], "at_225_°C_where_the_cycles_give_no_growth": {"left_on_each_nm2": {"O*": 13, "CHCHCCCHCHC*": 1.9, "CCHCHCCCHCHC*": 0.85, "CCHCHCC*": 0.078}, "most_limiting_step": "CHCHCCCHCHC* → CCHCHCC* + C2H2*, in the dose and purge of O2. Its barrier on the bare face is 1.36 eV. Made ten times faster both ways, it raises the growth a few cycles later from 0.00028 to 0.00076, the most of 1 tried that pile up no residue. Over the last 20 of 200 more cycles the mean growth is 0.0025 with that haste, and 0.00026 without."}}, "RPBE": {"outcomes": {"50 to 650 °C": "etching"}, "°C": [100, 150, 200, 250, 300, 350, 400], "Ir in a cycle": [-20000, -13000000, -12000000, -10000000, -8800000, -7600000, -6500000], "Ir from the precursor alone, with no sink for its carbon": [0, 0, 0.013, 0, 0, 0, 0], "Ir from the precursor alone, if its residues can form solids, and its carbon graphite, with no barrier": [0, 0, 0.013, 0.009, 0.011, 0.016, 0.022], "C left in broken ligands by its first dose": [0.15, 0.24, 0.33, 0.42, 0.51, 0.63, 0.76]}, "rev-vdW-DF2, if every adsorbate crowds every other": {"50 to 75 °C": "no growth of Ir, with solid IrO2 favoured", "100 to 175 °C": "no growth of Ir, with solid C favoured", "200 to 225 °C": "no growth of Ir, with solid IrO2 favoured", "250 to 275 °C": "no growth of Ir, with solid C favoured", "300 °C": "self-limited growth, with solid C favoured", "325 °C": "no growth of Ir", "350 to 650 °C": "etching"}}, "one_simulated_cycle": {"about": "Cycle 3 of rev-vdW-DF2's simulation at 300 °C, on each nm². Only the largest amounts are given.", "doses": [{"dose": "Ir(cod)Cp", "gases_given_off_less_taken_up": {"H2O(g)": 8.8, "CO2(g)": 2.2, "Ir(cod)Cp(g)": -1.9, "H2(g)": 1.7, "CO(g)": 0.11}, "left_after_its_purge": {"CCHCHCCCHCHC*": 1.9, "CHCCCH*": 1.1, "CHCCHC*": 0.29, "CCHCHC*": 0.22, "C*": 0.2, "CHCHCCH*": 0.16}}, {"dose": "O2", "gases_given_off_less_taken_up": {"O2(g)": -32, "CO2(g)": 22, "H2O(g)": 5.6, "IrO3(g)": 0.015}, "left_after_its_purge": {"O*": 13}}]}, "simulated_window_up_to_400_°C": {"rev-vdW-DF2": "225 to 350 °C", "r²SCAN+rVV10": "250 to 400 °C", "optB88-vdW": "250 to 375 °C", "RPBE": "none", "agreement": "The functionals disagree on whether there is one.", "rev-vdW-DF2, if every adsorbate crowds every other": "none", "rev-vdW-DF2, if the steps whose tops weren't found have no barrier": "225 to 350 °C", "what the precursor's own deposition leaves of each window if its carbon can also become graphite with no barrier": {"rev-vdW-DF2": "225 to 275 °C", "r²SCAN+rVV10": "250 to 275 and 350 to 375 °C", "optB88-vdW": "250 to 300 °C"}, "caveat": "Within rev-vdW-DF2's window, a long dose of the precursor by itself favours solid C. It might go on decomposing on that solid, which the model can't show, so a real window may end far lower.", "solids_within_a_cycle": "At 300 °C rev-vdW-DF2 favours solid C after Ir(cod)Cp, by 0.90 eV an atom; and IrO2 after O2, by 0.42 eV an atom. The model keeps such atoms on top, for another dose to remove, so a real film may be less pure, or that solid."}}